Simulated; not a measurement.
{"formula": "Ca2LaRuC4", "space_group": "C2/m", "property": "relaxed structure and formation energy", "method": {"name": "r²SCAN", "program": "dft", "known_error": "On alloys and other crystals with few anions or none in our tests, it missed measured formation enthalpies by 0.05 eV per atom and volumes by 1.5% on average. Its competing phases and elements may have used any of our builds. Put on one zero, their energies agreed within 0.13 meV per atom in nine of ten, but about one magnetic run in fifty ended in another state."}, "notes": ["A learned potential took the relaxation's first steps, and DFT finished it. No distortion of lower symmetry was looked for, except any that an order of spins or orbitals brings, so the crystal may be unstable against one.", "The hull is built from a list of measured and predicted phases of these elements, in the same method. Most of those were relaxed by a learned potential and then loosely by DFT, which in a few left the potential's cell as it was.", "In our tests the cohesive energies of 22 transition metals missed by 0.4 eV per atom on average, and a compound carries its elements' errors in proportion.", "The states at the Fermi level are averaged over about 0.1 eV.", "A label such as C1 counts that element's sites, in the structure's order.", "Our list of phases has no other structure of this formula, so none was compared."], "structure": {"cell": {"a": 16.832, "b": 3.755, "c": 4.335, "beta": 99.54}, "sites": [["Ca", "4i", 0.1774, 0, 0.7115], ["La", "2a", 0, 0, 0], ["Ru", "2d", 0, 0.5, 0.5], ["C", "4i", 0.3289, 0, 0.7749], ["C", "4i", 0.394, 0, 0.6516]], "relaxed_in": "r²SCAN", "before_relaxation": {"source": "a calculated one from the Open Quantum Materials Database", "space_group": "C2/m", "cell": {"a": 17.052, "b": 3.786, "c": 4.257, "beta": 98.52}, "sites": [["Ca", "4i", 0.1785, 0, 0.7122], ["La", "2a", 0, 0, 0], ["Ru", "2d", 0, 0.5, 0.5], ["C", "4i", 0.3263, 0, 0.7702], ["C", "4i", 0.3931, 0, 0.6554]]}}, "values": {"formation_energy_eV_per_atom": -0.22, "energy_above_hull_meV_per_atom": 72, "cohesive_energy_eV_per_atom": 5.83, "band_gap_eV": 0.0, "states_at_fermi_level_per_eV_per_atom": 0.34, "unenhanced_sommerfeld_coefficient_mJ_per_K2_per_mol_of_atoms": 0.81, "density_g_per_cm3": 4.53, "volume_Å3_per_atom": 16.89, "magnetic_order": "none", "dimensions_of_bonding": 3, "is_polar": false, "nearest_neighbours_Å": {"C–C": 1.3, "Ru–C": 2.0, "Ca–C": 2.52, "La–C": 2.85}, "neighbours": {"Ca": "7 C at 2.52 to 2.93 Å and 1 La at 3.42 Å", "La": "4 C at 2.85 Å, 4 Ru at 2.87 Å and 2 Ca at 3.42 Å [4 more C at 3.44 Å]", "Ru": "2 C at 2.00 Å (180° apart) and 4 La at 2.87 Å", "C1": "1 C at 1.30 Å and 5 Ca (1 at 2.52, 2 at 2.81 and 2 at 2.93 Å)", "C2": "1 C at 1.30 Å, 1 Ru at 2.00 Å (C–C–Ru 175°), 2 Ca at 2.61 Å and 2 La at 2.85 Å"}, "shortest_distances_of_other_pairs_Å": {"Ca–Ru": 3.52, "Ca–Ca": 3.71, "La–La": 3.75, "Ru–Ru": 3.75}, "lowest_mixture_of_other_formulas": [{"formula": "Ca2C3", "space_group": "C2/m", "share_of_atoms": 0.583, "formation_energy_eV_per_atom": -0.28, "structure_is_from": "our own calculations"}, {"formula": "La7Ru4C9", "space_group": "C2/m", "share_of_atoms": 0.333, "formation_energy_eV_per_atom": -0.371, "structure_is_by_analogy": true}, {"formula": "Ru", "share_of_atoms": 0.05}, {"formula": "Ca2LaRu", "space_group": "Pnma", "share_of_atoms": 0.033, "formation_energy_eV_per_atom": -0.159, "structure_is_from": "Alexandria"}], "energy_above_that_mixture_meV_per_atom": 72}, "notes_on_the_results": {"notes": ["Through its 7 C, Ca shares faces with 2 Ca, edges with 6 Ca and 1 La, and corners with 4 Ca and 2 La. Through its 4 C, La shares edges with 2 Ca and 2 La, and corners with 4 Ca. That count leaves out Ru.", "The formation energy is relative to fcc Ca, double hcp La, hcp Ru and graphite.", "No moments survive from a start with parallel spins."]}, "run_times": {"relaxation_and_ground_state": ["The learned potential PET-MAD, first guess at the structure, which DFT may not use (8 atoms): 16 s on 4 vCPUs (AMD EPYC).", "r²SCAN single point, 2 runs (8 atoms): 10 s (64 k-points, spin-polarised) and 10 s (280 k-points, light settings) on 4 vCPUs (AMD EPYC).", "r²SCAN single point, 2 runs (8 atoms): 6 s (280 k-points, spin-polarised, light settings) and 9 s (675 k-points) on 16 vCPUs (AMD EPYC).", "r²SCAN relaxation (8 atoms, 320 k-points, 8 steps): 17 s on 16 vCPUs (AMD EPYC).", "r²SCAN single point with band energies (8 atoms, 405 k-points, bands at 432 k-points): 8 s on 16 vCPUs (AMD EPYC).", "Together these used 13 vCPU-minutes."]}}